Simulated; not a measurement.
{"formula": "CaSe", "space_group": "Fm-3m", "property": "point defect", "of": {"defect": "Br on Se's site"}, "method": {"name": "HSE06 supercell at one k-point, with the atoms held where r²SCAN+rVV10 left them after a search in PBEsol, and corrected for its size", "program": "VASP 6.6.1, with our DFT code for the band gap and the permittivities, and pydefect 0.10.1 for the correction"}, "notes": ["Charges from +1 to −1 were calculated, in a supercell of 54 atoms whose images lie 12.5 Å apart. There, at one mean-value k-point, away from Γ, VASP relaxed nine defect structures with PBEsol, and then, with r²SCAN+rVV10, the best at each charge that the defect held. A relaxation stops, often at its first step in the second functional, once it is predicted to gain under 4 meV more in the first or 8 meV in the second, and that gain is counted. One that runs out of steps may have up to 50 meV left. The size correction (after Kumagai and Oba) uses a static permittivity of 10.8.", "Only the nearest neighbours are listed, so longer bonds may be left out.", "The remaining notes are on the crystal's structure and ground state.", "The gap in r²SCAN+rVV10 is typically 20 to 30% too narrow, by our tests."], "caution": "Some of these results are doubtful; see the notes after them.", "values": {"host_band_gap_eV": 2.97, "stable_charges": [1, 0], "transition_levels": [{"charges": "+1/0", "above_valence_band_eV": 2.92, "below_conduction_band_eV": 0.05, "kind": "shallow donor"}]}, "structure": {"cell": {"a": 5.908}, "sites": [["Ca", "4a", 0, 0, 0], ["Se", "4b", 0.5, 0.5, 0.5]], "relaxed_in": "r²SCAN+rVV10", "starting_structure": "a measured one from the Crystallography Open Database"}, "ground_state": {"method": "r²SCAN+rVV10", "program": "our DFT code", "energy_above_hull_meV_per_atom": 0, "magnetic_order": "none"}, "notes_on_the_results": {"notes": ["VASP then ran HSE06 on two of the defect's structures and on the perfect cell, with the atoms held. Those are the states that were stable in r²SCAN or might become so, and the hybrid hasn't tested any other charge. The valence-band top is the perfect cell's highest level, moved by r²SCAN's step from its k-point to the true top, and the gap of 3.0 eV is HSE06's by our DFT code.", "As the Fermi level rises through the gap, the defect's charge goes from +1 to 0. (+1/0) is shallow: no deeper state of its electron was found, and a hydrogen-like model with a calculated band mass of 0.39 free-electron masses binds it by roughly 0.046 eV. No negative state was found to be stable in the gap.", "Counting from the valence-band top, the study from r²SCAN+rVV10's energies, in the same gap, has (+1/0) shallow, about 0.046 eV from the conduction-band bottom by a hydrogen-like model.", "At a charge of +1, it has 6 Ca at 3.08 Å, where Se had 6 Ca at 2.95 Å.", "In HSE06 some of the charge is in a band at a charge of 0, so that state is left out.", "At a charge of −1 the extra electrons spread widely from each of the search's usual starting structures that settled in PBEsol, whose conduction band lies too low. So three distorted starting structures were relaxed again at a k-point where that band lies 0.27 eV higher. None gave a settled structure with those electrons localised in the gap. A DX centre isn't ruled out.", "These further numbers aren't settled. A state at a charge of 0 isn't counted, since some of the charge is in a band. If it is counted, then by HSE06's own states, at +1 and 0, (+1/0) lies 0.21 eV inside the conduction band. The energy of so spread an electron depends on the cell. At its one k-point, the perfect crystal's lowest empty level lies 0.49 eV above the conduction-band bottom, and the electron gains up to 0.09 eV by exchange with itself.", "A shallow level's depth isn't the hybrid's own, since the model takes its mass and permittivity from the study in r²SCAN. HSE06 often makes so wide a gap too narrow, by a few tenths of an eV or, in the widest, by over 2 eV, so levels may lie further from one edge or both than is given, and one just inside the true gap may be missed."], "on_the_method": {"known_error": "Twenty donors' levels were 0.13 eV from measured ones on average, but the eight deeper than 0.1 eV were 0.3 off and the worst 1.2."}}, "run_times": {"this_property": ["Our DFT code, r²SCAN single point, 2 runs (2 atoms): 4 s (6×6×6 k-mesh) and 4 s (9×9×9 k-mesh) on 4 vCPUs (AMD EPYC).", "Our DFT code, r²SCAN single point with band energies, 2 runs (2 atoms, 6×6×6 k-mesh): 4 s (bands at 46 k-points) and 4 s (bands at 6 k-points) on 4 vCPUs (AMD EPYC).", "Our DFT code, HSE06 single point (2 atoms, 6×6×6 k-mesh): 4 s on 16 vCPUs (AMD EPYC).", "Our DFT code, r²SCAN single point with band energies (2 atoms, 7×7×7 k-mesh, bands at 4 k-points): 4 s on 4 vCPUs (AMD EPYC).", "Our DFT code, r²SCAN DFPT Γ-point phonons, permittivity and Born charges with their ground state (2 atoms, 6×6×6 k-mesh, further k-points of its own for the field's response): 11 s on 4 vCPUs (AMD EPYC).", "pydefect, finite-size charge corrections, 9 runs: 2 to 3 s each on 4 vCPUs (AMD EPYC), summing to 24 s.", "Its runs, timed or not, include those on the perfect crystal, and the semilocal search for the defect's structures."]}}